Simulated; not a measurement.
{"material": "amorphous SiO₂/largely crystalline HfO₂ with an oxide layer of 75% Sr and 25% Nb", "family": "dipole layers between amorphous silica and largely crystalline hafnia", "design": {"dopant": "Nb", "codopant": "Sr", "share": 75}, "added_cations_1e14_per_cm2": {"Nb": 1.81, "Sr": 5.44}, "method": "Learned potentials made this structure. NEP89 quenched the two films, and PET-MAD relaxed them, and then, with every mass set to 25 u, melted the middle of the stack at 5000 K, held it at 3200 K for 4.5 ps, cooled it to 1400 K in 9 ps and then to 100 K, and relaxed it. r²SCAN at 500 eV (PAW, Γ point, dipole correction) then relaxed it for up to 12 steps, towards 0.12 eV/Å. Atoms tagged 0 stayed where the potentials put them, and those tagged 2 moved as one body. The undoped stacks' and crystalline oxides' values were calculated beforehand in the DFT code, with the same PAW files. A threshold shift is the vacuum step of a blank, which is the same stack with a layer of HfO₂, less this stack's.", "check_against_measurements": "This method missed its check: for six elements, differences between mean shifts were 0.32 V off, where 0.25 was allowed and predicting no change gives 0.44. That supports a large change's direction, and not its size. The other quantities are unchecked. No measured shift was compared for Nb. Measured with Sr alone, in other stacks: the most negative of five caps of unknown dose (Kirsch et al., Applied Physics Letters, 2008), whose shifts were 0.25 to 0.6 V in size (Sivasubramani et al., VLSI Symposium 2007).", "limits": "There is no silicon channel, gate metal or fixed charge, and the layer was put at the interface by hand. The potentials have no explicit long-range electrostatics. PET-MAD's energies favour large dipoles more than r²SCAN's do, so it probably exaggerates differences between layers. The slab's free faces can set its gap. The melt's height is fixed by an assumed volume for each oxide, which the added thickness mostly repeats.", "note": "This is one small glass. Its step scatters from glass to glass by 0.6 to 1.2 V, depending on the layer, so only the mean of many is a prediction. A state's shares are as the DFT code divides it among the atoms, and another division would give other shares.", "zero_of_the_shifts": "The blank only adds HfO₂ to HfO₂, which should shift nothing, yet its vacuum step lies 0.26 ± 0.05 V from that of the stack with no layer, for an unknown cause. So the zero of these shifts is unsure by about that much, and those from the blank were mostly more negative than the measured ones.", "threshold_shift_of_all_cells_V": {"mean": -0.974, "standard_error": 0.083, "cells": 128, "mean_from_the_stack_with_no_layer": -0.709}, "r2SCAN": {"vacuum_step_hafnia_less_silica_eV": -1.438, "slab_gap_eV": 4.083, "highest_filled_state_shares": {"O": 0.94, "Si": 0.05, "Hf": 0.0, "Sr": 0.01, "Nb": 0.0}, "lowest_empty_state_shares": {"O": 0.36, "Si": 0.01, "Hf": 0.09, "Sr": 0.02, "Nb": 0.52}, "threshold_shift_V": -0.948, "largest_force_left_eV_per_angstrom": 0.084, "dopants": {"Nb": {"effective_coordination_number": 4.16, "oxygen_bond_angstrom": 1.887, "share_of_its_oxygens_on_Si": 0.33, "share_of_its_oxygens_on_Hf": 0.56}, "Sr": {"effective_coordination_number": 4.8, "oxygen_bond_angstrom": 2.475, "share_of_its_oxygens_on_Si": 0.67, "share_of_its_oxygens_on_Hf": 0.24}}, "Si_O_Si_bridges": 41, "oxygens_on_one_Si": 14, "O_O_bonds": 0}, "structure_from_the_learned_potentials": {"cell_angstrom": [10.5, 10.5, 29.0], "elements": "O Si Si Si O O O Si O O O Si Si O Si O Si Si Si O Si O O Si O O O Si Si O O O O O Si O O Si O O Si O O O O Si O O Si O O O O Si O Si O O O Si Si O O Si O O O O O O O O Hf O O Hf O O O O Hf O O Hf Hf O Hf O O O Hf O Hf O O O O O Hf O Hf O O O Hf O O Hf O O Hf Hf O O Hf O O O O Hf Hf O O O O Hf O Hf O O Hf O O O Hf O O O Hf O Hf O O Hf O O Sr O O Nb O O O Nb O Sr O Sr Sr O Sr Sr O", "tags": "1110001111100100011011100101100111000101100000110010101100000111001000012121221112122112221111122121211122121111212222112211112222121122222211211111111111111111111", "positions_angstrom": [[3.712, 3.662, 12.411], [4.267, 4.639, 11.224], [6.396, 7.407, 9.019], [1.159, 3.825, 5.833], [6.919, 7.622, 5.849], [6.469, 1.469, 6.07], [10.28, 4.167, 9.775], [9.328, 3.558, 10.975], [0.651, 9.034, 16.189], [5.503, 9.088, 16.336], [3.242, 8.445, 10.48], [8.874, 3.632, 6.159], [10.361, 4.846, 8.334], [4.542, 1.709, 13.793], [3.841, 4.795, 5.637], [1.033, 4.197, 7.42], [7.846, 0.888, 6.748], [8.299, 1.097, 9.814], [4.278, 9.555, 9.935], [4.77, 3.497, 5.238], [7.109, 5.604, 11.538], [9.9, 1.04, 9.694], [1.81, 7.912, 12.419], [8.081, 8.376, 6.733], [1.217, 0.791, 8.07], [8.485, 4.788, 11.63], [1.856, 8.238, 7.251], [10.01, 9.042, 15.025], [0.483, 10.44, 9.312], [8.982, 2.022, 6.452], [10.392, 9.069, 8.702], [6.924, 6.559, 12.771], [5.628, 8.594, 9.811], [7.047, 6.46, 10.135], [2.26, 1.358, 6.967], [3.602, 4.779, 7.236], [3.718, 9.927, 8.46], [1.166, 9.413, 12.444], [2.317, 4.683, 5.045], [8.088, 2.674, 10.257], [4.316, 3.262, 14.009], [7.567, 8.204, 8.292], [1.594, 2.268, 5.818], [10.159, 4.002, 5.207], [4.715, 6.122, 5.315], [6.066, 3.047, 6.121], [3.652, 6.094, 11.423], [4.526, 0.322, 10.842], [0.318, 7.854, 7.726], [0.245, 6.421, 8.5], [1.034, 10.074, 10.847], [8.157, 9.908, 6.191], [9.24, 7.591, 15.18], [4.162, 3.597, 8.178], [10.22, 2.806, 12.025], [3.338, 7.647, 11.893], [7.372, 3.883, 5.597], [3.384, 2.216, 7.779], [7.768, 0.681, 8.333], [3.17, 9.232, 7.084], [5.41, 7.195, 6.325], [3.934, 3.926, 9.77], [5.881, 4.507, 11.356], [8.448, 7.111, 16.539], [5.585, 6.609, 7.84], [2.811, 0.039, 6.191], [2.052, 0.029, 13.15], [9.612, 7.793, 6.605], [8.996, 4.578, 7.481], [4.389, 8.449, 6.393], [5.712, 3.369, 7.693], [4.462, 8.209, 12.891], [4.22, 0.019, 23.527], [1.591, 7.09, 18.38], [5.692, 0.02, 22.142], [3.258, 10.492, 19.792], [2.927, 8.777, 23.899], [8.212, 7.019, 21.947], [9.895, 0.194, 18.242], [7.115, 8.828, 20.275], [0.531, 1.82, 18.75], [8.216, 3.52, 21.949], [9.603, 8.633, 19.664], [4.22, 3.52, 23.529], [6.804, 5.273, 22.433], [1.834, 8.852, 20.271], [0.494, 5.202, 18.495], [5.687, 7.021, 22.14], [0.121, 1.77, 23.95], [0.12, 8.771, 23.952], [5.821, 1.758, 18.6], [9.532, 5.326, 19.976], [8.426, 3.542, 19.813], [7.064, 1.826, 20.245], [4.59, 3.36, 18.242], [2.967, 0.021, 21.941], [5.368, 8.769, 23.955], [1.83, 1.762, 20.309], [9.472, 3.52, 23.53], [4.356, 5.76, 17.015], [1.554, 5.274, 22.428], [1.83, 3.489, 18.357], [7.178, 0.072, 18.349], [7.106, 3.569, 18.199], [1.557, 1.772, 22.426], [0.436, 7.023, 22.137], [6.578, 6.96, 18.6], [6.807, 1.77, 22.435], [4.343, 1.76, 20.135], [9.6, 1.796, 20.171], [5.944, 8.909, 18.356], [8.291, 6.995, 19.785], [5.692, 3.521, 22.143], [7.016, 5.154, 20.277], [1.556, 8.772, 22.425], [0.441, 0.022, 22.136], [0.119, 5.272, 23.952], [5.365, 5.271, 23.955], [9.383, 6.671, 17.835], [3.227, 3.486, 19.814], [9.47, 7.021, 23.529], [8.218, 0.014, 21.949], [1.743, 5.241, 20.258], [3.083, 3.56, 15.042], [4.248, 5.382, 19.819], [8.543, 10.464, 19.82], [2.965, 3.522, 21.945], [9.475, 0.018, 23.529], [8.178, 5.273, 23.903], [8.181, 1.772, 23.904], [0.628, 9.0, 18.241], [2.925, 5.276, 23.899], [4.283, 8.491, 19.521], [9.811, 3.442, 18.2], [6.806, 8.771, 22.433], [2.96, 7.03, 21.943], [0.44, 3.523, 22.137], [2.928, 1.773, 23.898], [4.217, 7.022, 23.528], [5.369, 1.77, 23.955], [2.939, 7.032, 19.875], [8.965, 10.277, 15.354], [8.178, 8.77, 23.905], [5.723, 5.124, 18.466], [4.663, 0.117, 18.316], [10.339, 9.202, 13.406], [1.887, 1.955, 11.793], [1.036, 5.268, 16.506], [7.44, 5.903, 16.181], [7.096, 10.233, 15.844], [7.63, 0.232, 10.949], [1.895, 0.122, 18.301], [5.616, 4.123, 14.382], [2.809, 5.207, 15.985], [6.543, 1.455, 16.356], [6.848, 8.842, 12.097], [6.513, 10.126, 14.119], [5.539, 6.658, 14.75], [6.045, 1.816, 11.844], [7.786, 8.539, 17.018], [7.66, 3.565, 15.73], [3.906, 10.062, 14.565], [3.035, 6.382, 14.701]]}, "structure_after_r2SCAN": {"cell_angstrom": [10.5, 10.5, 29.0], "elements": "O Si Si Si O O O Si O O O Si Si O Si O Si Si Si O Si O O Si O O O Si Si O O O O O Si O O Si O O Si O O O O Si O O Si O O O O Si O Si O O O Si Si O O Si O O O O O O O O Hf O O Hf O O O O Hf O O Hf Hf O Hf O O O Hf O Hf O O O O O Hf O Hf O O O Hf O O Hf O O Hf Hf O O Hf O O O O Hf Hf O O O O Hf O Hf O O Hf O O O Hf O O O Hf O Hf O O Hf O O Sr O O Nb O O O Nb O Sr O Sr Sr O Sr Sr O", "tags": "1110001111100100011011100101100111000101100000110010101100000111001000012121221112122112221111122121211122121111212222112211112222121122222211211111111111111111111", "positions_angstrom": [[3.549, 3.712, 12.334], [4.204, 4.626, 11.169], [6.39, 7.404, 9.012], [1.159, 3.825, 5.833], [6.919, 7.622, 5.849], [6.469, 1.469, 6.07], [10.257, 4.176, 9.781], [9.294, 3.55, 10.963], [0.341, 8.93, 15.785], [5.344, 9.04, 15.906], [3.198, 8.402, 10.369], [8.874, 3.632, 6.159], [10.361, 4.846, 8.334], [4.118, 1.673, 13.634], [3.841, 4.795, 5.637], [1.033, 4.197, 7.42], [7.846, 0.888, 6.748], [8.272, 1.105, 9.812], [4.258, 9.531, 9.929], [4.77, 3.497, 5.238], [7.036, 5.539, 11.49], [9.874, 1.03, 9.696], [1.688, 7.873, 12.253], [8.081, 8.376, 6.733], [1.217, 0.791, 8.07], [8.428, 4.759, 11.638], [1.856, 8.238, 7.251], [9.723, 8.977, 14.621], [0.466, 10.457, 9.27], [8.982, 2.022, 6.452], [10.392, 9.069, 8.702], [6.793, 6.492, 12.712], [5.626, 8.58, 9.828], [7.03, 6.415, 10.1], [2.26, 1.358, 6.967], [3.602, 4.779, 7.236], [3.718, 9.927, 8.46], [0.996, 9.344, 12.28], [2.317, 4.683, 5.045], [8.062, 2.678, 10.237], [4.067, 3.234, 13.903], [7.567, 8.204, 8.292], [1.594, 2.268, 5.818], [10.159, 4.002, 5.207], [4.715, 6.122, 5.315], [6.066, 3.047, 6.121], [3.629, 6.094, 11.336], [4.443, 0.292, 10.858], [0.318, 7.854, 7.726], [0.245, 6.421, 8.5], [1.064, 10.085, 10.763], [8.157, 9.908, 6.191], [8.862, 7.575, 14.748], [4.162, 3.597, 8.178], [10.157, 2.787, 12.03], [3.237, 7.624, 11.786], [7.372, 3.883, 5.597], [3.384, 2.216, 7.779], [7.768, 0.681, 8.333], [3.17, 9.232, 7.084], [5.41, 7.195, 6.325], [3.875, 3.922, 9.735], [5.815, 4.44, 11.313], [8.143, 7.142, 16.157], [5.585, 6.609, 7.84], [2.811, 0.039, 6.191], [1.712, -0.073, 13.187], [9.612, 7.793, 6.605], [8.996, 4.578, 7.481], [4.389, 8.449, 6.393], [5.712, 3.369, 7.693], [4.327, 8.219, 12.798], [3.885, 0.036, 23.024], [1.318, 7.067, 17.869], [5.357, 0.037, 21.639], [2.927, 10.512, 19.28], [2.592, 8.794, 23.396], [7.877, 7.036, 21.445], [9.57, 0.189, 17.774], [6.793, 8.867, 19.789], [0.208, 1.832, 18.239], [7.88, 3.536, 21.446], [9.277, 8.656, 19.252], [3.885, 3.537, 23.027], [6.469, 5.29, 21.931], [1.494, 8.849, 19.75], [0.153, 5.22, 18.027], [5.352, 7.038, 21.637], [-0.214, 1.786, 23.447], [-0.215, 8.788, 23.45], [5.493, 1.795, 18.103], [9.2, 5.328, 19.505], [8.1, 3.555, 19.329], [6.742, 1.833, 19.752], [4.264, 3.404, 17.769], [2.632, 0.038, 21.438], [5.033, 8.786, 23.452], [1.502, 1.783, 19.796], [9.137, 3.536, 23.027], [3.937, 5.896, 16.702], [1.218, 5.291, 21.925], [1.504, 3.53, 17.86], [6.841, 0.103, 17.872], [6.774, 3.586, 17.748], [1.222, 1.789, 21.924], [0.101, 7.04, 21.634], [6.236, 6.996, 18.178], [6.472, 1.787, 21.932], [4.016, 1.768, 19.625], [9.29, 1.823, 19.671], [5.623, 8.934, 17.938], [7.966, 7.017, 19.321], [5.357, 3.538, 21.64], [6.692, 5.17, 19.79], [1.221, 8.789, 21.922], [0.106, 0.038, 21.633], [-0.216, 5.288, 23.45], [5.03, 5.288, 23.453], [9.119, 6.72, 17.42], [2.902, 3.507, 19.322], [9.135, 7.038, 23.027], [7.883, 0.031, 21.446], [1.421, 5.266, 19.766], [2.803, 3.561, 14.889], [3.945, 5.384, 19.398], [8.222, 10.496, 19.339], [2.63, 3.539, 21.443], [9.14, 0.035, 23.026], [7.843, 5.29, 23.4], [7.846, 1.789, 23.402], [0.295, 8.973, 17.838], [2.59, 5.293, 23.396], [3.952, 8.55, 19.084], [9.463, 3.455, 17.683], [6.47, 8.787, 21.93], [2.625, 7.047, 21.441], [0.104, 3.54, 21.634], [2.593, 1.79, 23.395], [3.882, 7.039, 23.025], [5.034, 1.787, 23.453], [2.657, 7.021, 19.37], [8.733, 10.26, 14.905], [7.843, 8.787, 23.403], [5.399, 5.153, 18.003], [4.324, 0.14, 17.775], [10.037, 9.058, 12.996], [1.833, 1.889, 11.88], [0.588, 5.276, 16.016], [7.117, 5.928, 15.903], [6.896, 10.285, 15.497], [7.591, 0.231, 10.933], [1.559, 0.125, 17.803], [5.417, 4.003, 14.274], [2.409, 5.258, 15.656], [6.37, 1.53, 15.934], [6.994, 8.764, 12.045], [6.279, 10.296, 13.774], [5.216, 6.603, 14.484], [5.97, 1.689, 11.96], [7.592, 8.59, 16.687], [7.621, 3.639, 15.418], [3.656, 10.014, 14.419], [2.725, 6.285, 14.276]]}, "run_times": ["melt and quench of 2 cells with the learned potential PET-MAD, 64 runs (163 atoms): 3,030 to 8,620 s each on 4 vCPUs (AMD EPYC, Intel Xeon).", "r²SCAN relaxation, 128 runs (163 atoms): 146 to 1,236 s each on 16 vCPUs (AMD EPYC, Intel Xeon).", "HSE06 single point, 4 runs (163 atoms): 432 to 804 s each on 16 vCPUs (AMD EPYC)."]}